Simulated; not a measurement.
{"formula": "KRuF6", "space_group": "R-3m", "property": "refractive index and optical absorption", "method": {"name": "r²SCAN by independent particles, moved to HSE06's gap, without excitons, local fields, phonons or spin–orbit coupling", "program": "dft", "known_error": "We have no test on magnets, and in our tests on 54 other crystals with direct gaps over 1.2 eV, it missed the refractive index measured below the gap by 3% on average."}, "notes": ["In a magnet one shift for all transitions is crude, and those within an ion's own shell, which colour many such crystals, are missing.", "The onsets share the error of HSE06's gap. In our one test on a magnet of a 4d or 5d metal HSE06's gap was about 2 eV wider than the measured one, and in 44 magnetic insulators of 3d metals it missed by 0.7 eV on average.", "The remaining notes are on the crystal's structure and ground state.", "r²SCAN can choose the wrong magnetic order, or give one to a crystal that really has none."], "caution": "The crystal's structure or ground state is in some doubt; see the notes after the results.", "structure": {"cell": {"a": 7.52, "c": 7.303}, "sites": [["K", "3a", 0, 0, 0], ["Ru", "3b", 0, 0, 0.5], ["F", "18h", 0.1155, 0.8845, 0.6515]], "relaxed_in": "r²SCAN", "starting_structure": "a calculated one from the Materials Project"}, "values": {"refractive_index_at_long_wavelengths": 1.64, "electronic_permittivity": 2.7, "refractive_index_at_589_nm": 1.68, "refractive_index_at_589_nm_by_polarisation": {"across c": 1.67, "along c": 1.69}, "birefringence_at_long_wavelengths": 0.019, "birefringence_at_589_nm": 0.018, "abbe_number": 27, "onset_of_direct_absorption_at_1_per_μm_eV": 3.91, "onset_above_band_gap_eV": 0.0, "onset_of_direct_absorption_at_10_per_μm_eV": 3.93, "direct_absorption_at_589_nm_per_μm": 0, "efficiency_of_an_ideal_solar_cell_0.5_μm_thick_by_direct_absorption_percent": 0.1}, "ground_state": {"method": "r²SCAN", "program": "dft", "energy_above_hull_meV_per_atom": 0, "magnetic_order": "antiferromagnetic"}, "notes_on_the_results": {"notes": ["Every transition is moved up by 1.64 eV, which makes the least direct gap 3.91 eV, as in HSE06. That is also its band gap.", "The transition across r²SCAN's least direct gap is forbidden or nearly so: its Kane energy 2|p|²/m is under 0.01 eV. The first transition at that point whose mean Kane energy is 1 eV or more lies 2.09 eV higher. But absorption is strong just above that gap, so the transition across the least direct gap doesn't describe the edge.", "Up to 11 eV, the mean ε₂, smoothed, has 5 peaks, of which the lowest in energy and the most prominent are 8.0 at 6.0 eV, 0.86 at 7.1 eV, 4.3 at 9.6 eV and 3.6 at 10.1 eV.", "The remaining notes are on the crystal's structure and ground state.", "Without a U, the gap in r²SCAN of a compound with moments on an open d shell can be several times too narrow.", "The ground state leaves out spin–orbit coupling, which is strong on Ru, and can change or remove the moments, and with them the order and any gap."]}, "run_times": {"this_property": ["HSE06 single point with band energies (16 atoms, 50 k-points, bands at 4 k-points, spin-polarised): 35 s on 16 vCPUs (AMD EPYC).", "r²SCAN single point with independent-particle optics, 2 runs (16 atoms, 175 k-points, spin-polarised): 11 s (1 k-point for the optics, 34 empty bands) and 3.9 min (61 empty bands) on 16 vCPUs (AMD EPYC).", "Together these used 75 vCPU-minutes."]}}